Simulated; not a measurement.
{"formula": "Na14Cd2O9", "space_group": "P-3", "property": "point defect", "of": {"defect": "Na vacancy", "site": ["Na", "2c", 0, 0, 0.2539]}, "method": {"name": "HSE06 supercell at one k-point, with the atoms held where r²SCAN left them after a search in PBEsol, and corrected for its size", "program": "VASP 6.6.1, with our DFT code for the band gap and the permittivities, and pydefect 0.10.1 for the correction", "known_error": "This sort of defect wasn't checked systematically, but donors' levels deeper than 0.1 eV were 0.3 eV from measured ones on average, and anion vacancies' 0.5 eV; it binds localised holes less deeply than our study in r²SCAN, by up to 2 eV in the widest gaps."}, "notes": ["The remaining notes are on the crystal's structure and ground state.", "The gap of an oxide of Zn, Cd, In or tetravalent Sn in r²SCAN is often half the real one."], "caution": "Some of these results are doubtful; see the notes after them.", "values": {"host_band_gap_eV": 2.89, "stable_charges": [0, -1], "further_charges_may_be_stable": true, "transition_levels": [{"charges": "0/-1", "above_valence_band_eV": 0.76, "below_conduction_band_eV": 2.12}]}, "structure": {"cell": {"a": 6.728, "c": 9.374}, "sites": [["Na", "2c", 0, 0, 0.2539], ["Na", "6g", 0.0411, 0.3583, 0.0922], ["Na", "6g", 0.0609, 0.6867, 0.4094], ["Cd", "2d", "1/3", "2/3", 0.7403], ["O", "1a", 0, 0, 0], ["O", "2d", "1/3", "2/3", 0.9753], ["O", "6g", 0.0388, 0.6947, 0.6598]], "relaxed_in": "r²SCAN", "starting_structure": "a calculated one from the Materials Project"}, "ground_state": {"method": "r²SCAN", "program": "our DFT code", "energy_above_hull_meV_per_atom": 2, "magnetic_order": "none"}, "notes_on_the_results": {"notes": ["Charges from +1 to −1 were calculated, in a supercell of 75 atoms whose images lie 11.5 Å apart. There, at one mean-value k-point, away from Γ, VASP relaxed eleven defect structures with PBEsol, and then, with r²SCAN, the best at each charge that the defect held. A relaxation stops, often at its first step in the second functional, once it is predicted to gain under 4 meV more in the first or 8 meV in the second, and that gain is counted. One that runs out of steps may have up to 50 meV left. The size correction (after Kumagai and Oba) uses a static permittivity of 6.6 to 7.7 by axis. Of three sites it is on the one that is lowest at a charge of −1, by 0.34 and 0.39 eV in PBEsol. Its other charges were started only there, and on another site its levels may differ.", "VASP then ran HSE06 on two of the defect's structures and on the perfect cell, with the atoms held. Those are the states that were stable in r²SCAN or might become so, and the hybrid hasn't tested any other charge. The valence-band top is the perfect cell's highest level, moved by r²SCAN's step from its k-point to the true top, and the gap of 2.9 eV is HSE06's by our DFT code.", "As the Fermi level rises through the gap, the defect's charge goes from 0 to −1. (0/−1) lies 0.76 eV above the valence-band top and 2.12 eV below the conduction-band bottom. No positive state was found to be stable in the gap (but no starting structure put a second hole into the first one's distortion).", "Counting from the valence-band top, the study from r²SCAN's energies, in the same gap, has (0/−1) at 1.38 eV. That study's energy at a charge of 0 isn't plain r²SCAN's, whose self-interaction tends to spread a carrier. The trapped hole's energy is taken from its orbital, as calculated in the same structure without that carrier.", "At a charge of −1, its 4 nearest O (at first 2.34 to 2.38 Å away) move about 0.15 Å outwards, and its 6 nearest Na (at first 2.75 Å away) move about 0.3 Å inwards. At a charge of 0, with one unpaired electron and 87% of the atoms' spin on one O, its 4 nearest O (at first 2.34 to 2.38 Å away) move about 0.15 Å outwards, and its 6 nearest Na (at first 2.75 Å away) move about 0.2 Å inwards.", "With self-interaction taken out, the study in r²SCAN traps a hole 1.38 eV from the valence-band top, at a charge of 0. Methods can differ by half an eV or more on such a carrier, even on one structure.", "HSE06 often makes so wide a gap too narrow, by a few tenths of an eV or, in the widest, by over 2 eV, so levels may lie further from one edge or both than is given, and one just inside the true gap may be missed."]}, "run_times": {"this_property": ["Our DFT code, r²SCAN single point (25 atoms, 24 k-points): 13 s on 4 vCPUs (AMD EPYC).", "Our DFT code, HSE06 single point (25 atoms, 24 k-points): 55 s on 16 vCPUs (AMD EPYC).", "Our DFT code, r²SCAN single point with band energies (25 atoms, 48 k-points, bands at 4 k-points): 16 s on 4 vCPUs (AMD EPYC).", "Our DFT code, r²SCAN DFPT Γ-point phonons, permittivity and Born charges with their ground state (25 atoms, 48 k-points, further k-points of its own for the field's response): 73 s on 16 vCPUs (AMD EPYC).", "pydefect, finite-size charge corrections, 16 runs: 2 to 4 s each on 4 vCPUs, summing to 42 s.", "Its runs, timed or not, include those on the perfect crystal, and the semilocal search for the defect's structures."]}}